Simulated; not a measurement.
{"formula": "V2O5", "space_group": "Pmmn", "property": "point defect", "of": {"defect": "C on O's site", "site": ["O", "2a", 0.25, 0.25, 0.0065]}, "method": {"name": "r²SCAN+rVV10 supercell at one k-point, searched from several starting structures in PBEsol, relaxed in VASP, given its energies by single points in our DFT code, corrected for its size, and set against HSE06's band edges", "program": "VASP 6.6.1 for the supercells' structures, with our DFT code for their energies, our DFT code for the band edges and the permittivity, and pydefect 0.10.1 for the correction", "known_error": "Twenty-four acceptors' levels were 0.26 eV from measured ones on average, and mostly too deep; formation energies were 0.5 eV off for Schottky and Frenkel pairs, nearly all in halides, and a like calculation of neutral oxygen vacancies was 0.8 eV off. All those tests but the oxygen vacancies' had VASP's energies for the supercells, and not our DFT code's. The cells weren't relaxed again in our DFT code, which would usually change the energies only slightly. A capture's relaxation and emission peak are more sensitive to that."}, "notes": ["Charges from +4 to −2 were calculated, in a supercell of 112 atoms whose images lie 11.0 Å apart. There, at one mean-value k-point, away from Γ, VASP relaxed 20 defect structures with PBEsol, and then, with r²SCAN+rVV10, the best at each charge that the defect held. A relaxation stops, often at its first step in the second functional, once it is predicted to gain under 4 meV more in the first or 8 meV in the second, and that gain is counted. One that runs out of steps may have up to 50 meV left. The size correction (after Kumagai and Oba) uses a static permittivity of 5 to 27 by axis. Of three sites it is on the one that is lowest at a charge of −2, by 0.07 and 0.87 eV in PBEsol. Its other charges were started only there, and on another site its levels may differ.", "The remaining notes are on the crystal's structure and ground state.", "A real form can lie above another if it is made at high pressure or temperature. DFT can also misrank two forms, as r²SCAN puts rutile above anatase, and hcp Co above bcc.", "In our tests on thirteen oxides of pentavalent V, the gap in r²SCAN was from 13% narrower than the measured one to 30% wider, and more often wider."], "caution": "Some of these results are doubtful; see the notes after them.", "structure": {"origin_choice": 2, "cell": {"a": 3.535, "b": 11.563, "c": 4.222}, "sites": [["V", "4e", 0.25, 0.1018, 0.1119], ["O", "2a", 0.25, 0.25, 0.0065], ["O", "4e", 0.25, 0.1032, 0.4852], ["O", "4e", 0.25, 0.5687, 0.9962]], "relaxed_in": "r²SCAN+rVV10", "starting_structure": "a measured one from the Crystallography Open Database"}, "values": {"host_band_gap_eV": 3.26, "stable_charges": [4, 3, 2], "further_charges_may_be_stable": true, "transition_levels": [{"charges": "+4/+3", "above_valence_band_eV": 1.73, "below_conduction_band_eV": 1.53}, {"charges": "+3/+2", "above_valence_band_eV": null, "below_conduction_band_eV": null}], "formation_energy_with_fermi_level_at_valence_band_top_eV": {"+4": -4.47, "+3": -2.75, "+2": null}, "formation_energy_with_fermi_level_in_mid_gap_eV": null, "growth_for_these_energies": {"favours_the_defect": "most", "chemical_potentials_from_elements_at_0_K_eV": {"C": -1.95, "O": -1.1}, "in_equilibrium_with": ["solid V₃O₇ from the Materials Project", "solid CO₂ from the Materials Project"]}, "unpaired_electrons": {"+4": 0, "+3": 1}}, "ground_state": {"method": "r²SCAN+rVV10", "program": "our DFT code", "energy_above_hull_meV_per_atom": 13, "magnetic_order": "none"}, "notes_on_the_results": {"notes": ["Aligned by the mean electrostatic potential, HSE06's valence-band top lies 0.66 eV below r²SCAN+rVV10's, and its conduction-band bottom 0.59 eV above r²SCAN+rVV10's, whose gap is 2.01 eV with the supercell's settings. Unless it is said below, a deep level stays put while those edges move, so its depth changes by that edge's shift.", "The formation energies and levels are from single points in our DFT code with r²SCAN+rVV10, at the same k-point, on the structures that VASP relaxed: the perfect cell's and the defect's at charges of +4, +3, +2, +1 and 0, and also as the trapped electron distorts it. The elements' energies are our DFT code's too, as the chemical potentials are. The structures, the spins, the orbitals that decide which states count, the band masses and the relaxation that follows a capture are VASP's. So are r²SCAN's own gap and band edges above, and the energy by which the perfect crystal traps a carrier, which therefore compares only roughly with the energies here.", "The level (+3/+2) isn't given: a further electron may well be held like the one before it, but this method can't show how deeply. It isn't known whether the defect can turn negative.", "At a charge of +3, with one unpaired electron and 56% of the atoms' spin on two V, it has 2 O at 1.23 to 1.28 Å, where O had 2 V at 1.77 Å (of which 2 V are now 2.00 to 3.35 Å away), and lies 2.0 Å off the site, and one O atom has moved 2.1 Å towards the defect's site. At a charge of +4, it has 2 O at 1.26 Å, where O had 2 V at 1.77 Å (of which 2 V are now 2.02 to 3.40 Å away), and lies 2.0 Å off the site, and one O atom has moved 2.1 Å towards the defect's site.", "These further numbers aren't settled. By r²SCAN+rVV10's own states, at +4, +3, +2, +1 and 0, the metastable (+2/+1) lies 0.81 eV below the conduction-band bottom, (+3/+2) lies 0.92 eV inside the conduction band and (+1/0) lies 1.22 eV inside the conduction band.", "Whether a charge more negative than +2 is stable isn't known, since that turns on an energy that this method can't give.", "These numbers aren't settled, and are only for information. With the Fermi level at the valence-band top, the formation energy came out at 0.27 eV or less at a charge of +2, 3.28 eV or less at +1 and 6.38 eV or less at 0. A bound isn't a run's energy, but that of the next charge with a weakly bound carrier added.", "O₂ is taken as no richer than at 1000 K and 1 bar, and all else is at 0 K. With the Fermi level less than 1.12 eV above the valence-band top its energy is below zero, so it would form until it had pushed the Fermi level back.", "No charge more positive than +4 was calculated, though it may reach one, so a level may be missing, and the formation energy too high. At a charge of +3 and +4 it has moved so far that it is really an interstitial beside a vacancy. Only the nearest neighbours are listed, so longer bonds may be left out. In such a compound of V, HSE06's gap may be too wide as well as too narrow, and the levels' depths err with it. The edges' error also passes into the formation energies of charged states, and of those with a shallow or localised carrier.", "With two or more holes, this defect may have a lower structure than the search found, since the atoms around it can then bond or move in more ways than were tried. So the values that this is likeliest to change aren't given, and the others are for the structures that were found.", "The remaining notes are on the crystal's structure and ground state.", "The crystal's relaxation began in space group Pmn2_1 with 14 atoms in the primitive cell, and ended within 0.03 Å of the higher symmetry of space group Pmmn.", "The crystal lies 13 meV per atom above another structure of this formula, one from our own calculations in space group P4/n."]}, "run_times": {"this_property": ["Our DFT code, r²SCAN single point, 2 runs (14 atoms): 6 s (48 k-points) and 9 s (224 k-points) on 4 vCPUs (AMD EPYC).", "Our DFT code, r²SCAN single point with band energies (14 atoms, 48 k-points, bands at 97 k-points): 7 s on 16 vCPUs (AMD EPYC).", "Our DFT code, r²SCAN single point with band energies, 3 runs (14 atoms): from 8 s (48 k-points, bands at 31 k-points) to 9 s (120 k-points, bands at 4 k-points) on 4 vCPUs (AMD EPYC), summing to 25 s.", "Our DFT code, HSE06 single point with band energies (14 atoms, 64 k-points, bands at 3 k-points): 49 s on 16 vCPUs (AMD EPYC).", "Our DFT code, r²SCAN DFPT Γ-point phonons, permittivity and Born charges with their ground state (14 atoms, 100 k-points, further k-points of its own for the field's response): 31 s on 16 vCPUs (AMD EPYC).", "pydefect, finite-size charge corrections, 28 runs: 2 to 8 s each on 4 vCPUs, summing to 1.7 min.", "Our DFT code, r²SCAN+rVV10 single point, 7 runs (112 atoms, 1 k-point): from 36 s (charged cell) to 2.9 min on 4 vCPUs (Intel Xeon), summing to 9.6 min.", "Our DFT code, r²SCAN+rVV10 single point with band energies, 2 runs (14 atoms, 120 k-points): 12 s (bands at 4 k-points) and 31 s (bands at 18 k-points) on 4 vCPUs (Intel Xeon).", "Its runs, timed or not, include those on the perfect crystal, and any on an element, but not those behind its hull of competing phases."]}}